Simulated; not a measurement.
{"formula": "KSmF4", "space_group": "Pnma", "property": "phonon spectrum", "method": {"name": "harmonic phonons by finite displacements in r²SCAN", "program": "Our DFT code for the forces and phonopy 4.13 for the interpolation, with our own scripts for the force constants and sums", "known_error": "In our tests of r²SCAN on insulators without moments, the highest optical frequency at Γ, without any longitudinal shift, was typically 1.3% from the measured one (91 crystals) and the entropy at 298 K 1.2% (62), with nine in ten within about 6 and 4%, but one soft polar mode was 30% too low."}, "notes": ["The force constants are from frozen waves at 8 distinct wavevectors, on a superlattice that is at least 7 Å across.", "The LO–TO splitting is from Born charges and ε∞ found by perturbation theory in our DFT code with r²SCAN.", "The optical frequencies at Γ are without the shift of the longitudinal modes.", "On a superlattice under 10 Å across the displacements may be off by 5% or more, since it has few of the long waves on which they rest.", "The sums over the modes are given whether or not the crystal survives to each temperature, and leave out anharmonicity and thermal expansion.", "The sums also lack the part of the 4f electrons that are held in the core.", "An instability between the calculated wavevectors could be missed, as could a weak one to a uniform strain.", "The Debye temperature is that of a Debye spectrum with the same mean frequency, and can lie far from the usual one, which rests on the sound waves.", "The dispersion's lines are in the reciprocal axes of the conventional cell, and run from Γ up to the wave that doubles the primitive cell. A point with * is interpolated, which is least sure for the lowest branches, and can make a real mode imaginary. At ζ = 0 the longitudinal modes have their shift for that direction. On a superlattice under 10 Å across, a low mode with * can be off by half or more, as one was in our test of HfVGe.", "Wavevectors q are in the reciprocal axes of the conventional cell.", "Our tests of these vibrations against measurement had no crystal with a partly filled 4f shell in the core.", "The remaining notes are on the crystal's structure and ground state.", "Sm is calculated as trivalent, with its 4f electrons held in the core, so their moment and levels are left out. Its PAW file is pslibrary's, regenerated with an added f projector that was set by agreement with VASP.", "Sm's empty 4f level may really lie below the conduction band, and narrow the gap.", "The gap in r²SCAN is usually too narrow, unless a real 4f level lies inside it."], "caution": "The crystal's structure or ground state is in some doubt; see the notes after the results.", "structure": {"cell": {"a": 6.154, "b": 3.673, "c": 15.447}, "sites": [["K", "4c", 0.2226, 0.25, 0.2024], ["Sm", "4c", 0.2514, 0.25, 0.9401], ["F", "4c", 0.0045, 0.25, 0.058], ["F", "4c", 0.0913, 0.25, 0.8082], ["F", "4c", 0.1045, 0.25, 0.3669], ["F", "4c", 0.1357, 0.25, 0.5367]], "relaxed_in": "r²SCAN", "starting_structure": "a measured one from the Crystallography Open Database"}, "values": {"has_imaginary_modes": false, "highest_frequency_cm-1": 437, "optical_frequencies_at_gamma_cm-1": [38, 43, 67, 68, 86, 87, 93, 94, 100, 105, 109, 116, 118, 140, 146, 157, 159, 176, 184, 185, 190, 195, 196, 202, 209, 211, 211, 213, 216, 218, 222, 231, 234, 238, 238, 239, 240, 248, 248, 254, 262, 268, 270, 281, 295, 296, 298, 305, 306, 310, 311, 312, 314, 321, 323, 323, 328, 334, 341, 342, 342, 350, 364, 366, 412, 422, 425, 430, 431], "highest_longitudinal_frequency_at_gamma_cm-1": 436, "frequencies_at_zone_boundary_cm-1": {"q = (0, 0, 1/2)": [24, 24, 28, 28, 43, 43, 77, 77, 93, 93, 97, 97, 106, 106, 119, 119, 145, 145, 161, 161, 177, 177, 190, 190, 194, 194, 211, 211, 211, 211, 215, 215, 217, 217, 235, 235, 238, 238, 242, 242, 248, 248, 260, 260, 269, 269, 287, 287, 303, 303, 306, 306, 311, 311, 315, 315, 321, 321, 332, 332, 342, 342, 345, 345, 365, 365, 415, 415, 429, 429, 433, 433], "q = (1/2, 0, 0)": [62, 62, 66, 66, 67, 67, 69, 69, 94, 94, 96, 96, 106, 106, 122, 122, 130, 130, 138, 138, 166, 166, 183, 183, 192, 192, 196, 196, 206, 206, 213, 213, 221, 221, 234, 234, 241, 241, 246, 246, 253, 253, 279, 279, 279, 279, 295, 295, 299, 299, 304, 304, 306, 306, 311, 311, 330, 330, 343, 343, 344, 344, 352, 352, 371, 371, 379, 379, 429, 429, 437, 437], "q = (1/2, 0, 1/2)": [62, 62, 66, 66, 67, 67, 68, 68, 94, 94, 96, 96, 110, 110, 114, 114, 135, 135, 138, 138, 162, 162, 185, 185, 192, 192, 198, 198, 206, 206, 213, 213, 221, 221, 234, 234, 241, 241, 245, 245, 254, 254, 276, 276, 279, 279, 296, 296, 298, 298, 304, 304, 311, 311, 312, 312, 327, 327, 343, 343, 345, 345, 349, 349, 375, 375, 376, 376, 429, 429, 437, 437], "q = (0, 1/2, 0)": [95, 95, 108, 108, 113, 113, 120, 120, 125, 125, 129, 129, 138, 138, 147, 147, 163, 163, 169, 169, 174, 174, 182, 182, 184, 184, 185, 185, 188, 188, 189, 189, 205, 205, 208, 208, 237, 237, 242, 242, 259, 259, 261, 261, 274, 274, 279, 279, 287, 287, 294, 294, 303, 303, 319, 319, 333, 333, 333, 333, 344, 344, 348, 348, 361, 361, 364, 364, 417, 417, 420, 420], "q = (1/2, 1/2, 1/2)": [98, 98, 98, 98, 111, 111, 111, 111, 126, 126, 126, 126, 143, 143, 143, 143, 151, 151, 151, 151, 177, 177, 177, 177, 186, 186, 186, 186, 197, 197, 197, 197, 214, 214, 214, 214, 237, 237, 237, 237, 259, 259, 259, 259, 274, 274, 274, 274, 303, 303, 303, 303, 309, 309, 309, 309, 329, 329, 329, 329, 345, 345, 345, 345, 357, 357, 357, 357, 421, 421, 421, 421], "q = (0, 1/2, 1/2)": [98, 98, 106, 106, 112, 112, 118, 118, 126, 126, 130, 130, 136, 136, 149, 149, 163, 163, 169, 169, 176, 176, 180, 180, 182, 182, 183, 183, 190, 190, 191, 191, 206, 206, 207, 207, 236, 236, 242, 242, 260, 260, 261, 261, 273, 273, 280, 280, 284, 284, 295, 295, 307, 307, 317, 317, 330, 330, 335, 335, 344, 344, 349, 349, 360, 360, 364, 364, 417, 417, 420, 420], "q = (1/2, 1/2, 0)": [100, 100, 100, 100, 106, 106, 106, 106, 128, 128, 128, 128, 146, 146, 146, 146, 148, 148, 148, 148, 178, 178, 178, 178, 186, 186, 186, 186, 197, 197, 197, 197, 214, 214, 214, 214, 237, 237, 237, 237, 260, 260, 260, 260, 274, 274, 274, 274, 303, 303, 303, 303, 309, 309, 309, 309, 329, 329, 329, 329, 346, 346, 346, 346, 356, 356, 356, 356, 421, 421, 421, 421]}, "dispersion_cm-1": {"(ζ, 0, 0)": {"ζ = 0": [0, 0, 0, 38, 43, 67, 68, 86, 87, 93, 93, 101, 105, 109, 116, 118, 140, 146, 157, 159, 176, 184, 189, 190, 195, 196, 202, 209, 211, 211, 213, 216, 218, 222, 232, 234, 238, 238, 240, 248, 248, 254, 262, 268, 270, 281, 293, 295, 298, 304, 305, 306, 310, 311, 314, 314, 321, 323, 323, 334, 341, 342, 342, 350, 364, 366, 412, 420, 425, 425, 431, 431], "ζ = 1/4*": [36, 37, 50, 54, 59, 63, 68, 86, 89, 93, 98, 99, 105, 106, 109, 120, 127, 143, 153, 155, 165, 177, 180, 187, 194, 198, 200, 207, 208, 209, 211, 215, 216, 219, 233, 239, 241, 241, 242, 244, 248, 256, 266, 274, 275, 282, 293, 296, 302, 303, 305, 305, 305, 310, 311, 311, 321, 331, 338, 338, 341, 342, 342, 356, 362, 369, 393, 405, 427, 427, 434, 435], "ζ = 1/2": [62, 62, 66, 66, 67, 67, 69, 69, 94, 94, 96, 96, 106, 106, 122, 122, 130, 130, 138, 138, 166, 166, 183, 183, 192, 192, 196, 196, 206, 206, 213, 213, 221, 221, 234, 234, 241, 241, 246, 246, 253, 253, 279, 279, 279, 279, 295, 295, 299, 299, 304, 304, 306, 306, 311, 311, 330, 330, 343, 343, 344, 344, 352, 352, 371, 371, 379, 379, 429, 429, 437, 437]}, "(0, ζ, 0)": {"ζ = 0": [0, 0, 0, 38, 43, 67, 68, 86, 90, 93, 93, 101, 105, 109, 116, 118, 140, 146, 157, 159, 176, 184, 185, 190, 195, 196, 202, 209, 211, 213, 214, 218, 222, 231, 234, 238, 238, 239, 240, 248, 248, 254, 262, 268, 270, 281, 289, 295, 296, 298, 305, 310, 311, 312, 314, 321, 323, 323, 328, 334, 341, 342, 342, 350, 364, 366, 412, 416, 422, 425, 430, 431], "ζ = 1/4*": [54, 64, 68, 76, 88, 92, 109, 110, 113, 115, 119, 133, 135, 137, 138, 141, 151, 155, 156, 158, 169, 170, 179, 181, 184, 184, 192, 195, 196, 199, 201, 206, 222, 224, 226, 227, 233, 238, 252, 253, 254, 256, 260, 262, 267, 274, 283, 285, 289, 294, 295, 295, 297, 311, 317, 323, 326, 326, 328, 338, 346, 355, 356, 362, 364, 372, 380, 384, 418, 419, 419, 420], "ζ = 1/2": [95, 95, 108, 108, 113, 113, 120, 120, 125, 125, 129, 129, 138, 138, 147, 147, 163, 163, 169, 169, 174, 174, 182, 182, 184, 184, 185, 185, 188, 188, 189, 189, 205, 205, 208, 208, 237, 237, 242, 242, 259, 259, 261, 261, 274, 274, 279, 279, 287, 287, 294, 294, 303, 303, 319, 319, 333, 333, 333, 333, 344, 344, 348, 348, 361, 361, 364, 364, 417, 417, 420, 420]}, "(0, 0, ζ)": {"ζ = 0": [0, 0, 0, 38, 44, 67, 68, 86, 87, 93, 93, 101, 105, 109, 116, 118, 140, 154, 157, 159, 176, 184, 185, 192, 195, 196, 206, 209, 211, 211, 213, 216, 218, 222, 231, 238, 238, 239, 240, 248, 248, 248, 254, 262, 268, 270, 281, 295, 296, 305, 306, 309, 310, 311, 312, 320, 321, 323, 328, 334, 338, 342, 342, 350, 364, 366, 412, 422, 425, 429, 430, 436], "ζ = 1/4*": [12, 14, 22, 33, 39, 60, 70, 84, 90, 93, 93, 102, 102, 108, 117, 120, 140, 151, 159, 160, 175, 182, 187, 193, 194, 194, 210, 210, 211, 211, 212, 217, 218, 220, 233, 237, 238, 239, 240, 245, 248, 248, 257, 262, 268, 270, 282, 292, 299, 305, 306, 308, 311, 311, 313, 318, 321, 322, 329, 334, 341, 342, 342, 349, 364, 365, 413, 419, 428, 429, 430, 435], "ζ = 1/2": [24, 24, 28, 28, 43, 43, 77, 77, 93, 93, 97, 97, 106, 106, 119, 119, 145, 145, 161, 161, 177, 177, 190, 190, 194, 194, 211, 211, 211, 211, 215, 215, 217, 217, 235, 235, 238, 238, 242, 242, 248, 248, 260, 260, 269, 269, 287, 287, 303, 303, 306, 306, 311, 311, 315, 315, 321, 321, 332, 332, 342, 342, 345, 345, 365, 365, 415, 415, 429, 429, 433, 433]}}, "density_of_states": {"bin_width_cm-1": 25, "percent_of_modes": [0, 1, 3, 6, 8, 7, 6, 10, 8, 8, 7, 8, 8, 8, 7, 1, 5, 1]}, "mean_frequency_cm-1": 234, "mean_frequency_by_element_cm-1": {"K": 149, "Sm": 151, "F": 276}, "debye_temperature_of_the_mean_frequency_K": 449, "widest_gap_cm-1": 0, "zero_point_energy_meV_per_atom": 43.6, "vibrational_free_energy_meV_per_atom": {"50 K": 43, "100 K": 41, "200 K": 28, "298 K": 6, "600 K": -104, "1000 K": -308}, "vibrational_entropy_J_per_K_mol_atoms": {"50 K": 1.7, "100 K": 6.9, "200 K": 17.8, "298 K": 26.1, "600 K": 42.5, "1000 K": 55.0}, "isochoric_heat_capacity_J_per_K_mol_atoms": {"50 K": 4.0, "100 K": 11.4, "200 K": 19.4, "298 K": 22.1, "600 K": 24.2, "1000 K": 24.7}, "isochoric_specific_heat_at_298_K_J_per_g_K": 0.501, "mean_on_site_force_constant_N_per_m": {"K": 57, "Sm": 263, "F": 93}, "rms_displacement_along_one_axis_at_298_K_Å": {"K": 0.112, "Sm": 0.073, "F": 0.1}, "rms_displacement_along_one_axis_at_0_K_Å": {"K": 0.057, "Sm": 0.032, "F": 0.061}, "rms_displacement_by_axis_at_298_K_Å": {"K": {"a": 0.1, "b": 0.129, "c": 0.106}, "Sm": {"a": 0.073, "b": 0.066, "c": 0.08}, "F": {"a": 0.101, "b": 0.097, "c": 0.101}}}, "ground_state": {"method": "r²SCAN", "program": "our DFT code", "energy_above_hull_meV_per_atom": 0, "magnetic_order_without_4f_moments": "none"}, "notes_on_the_results": {"notes": ["The zone's boundary is listed only where a wave doubles the cell. The softest mode there has 60% of its kinetic energy on Sm, 28% on F and 11% on K, and moves the atoms mostly along b.", "The spectrum has no gap wider than 6 cm⁻¹.", "The remaining notes are on the crystal's structure and ground state.", "Learned potentials relaxed some other structures of this formula and put them higher, and DFT didn't calculate them, so one may still be lower."]}, "run_times": {"this_property": ["Our DFT code, r²SCAN single point (24 atoms, 48 k-points): 29 s on 4 vCPUs (AMD EPYC).", "Our DFT code, r²SCAN single point, 98 runs: from 10 s (24 atoms, 48 k-points) to 36 s (48 atoms, 24 k-points) on 16 vCPUs (AMD EPYC), summing to 42 min.", "Our DFT code, r²SCAN DFPT permittivity and Born charges with their ground state (24 atoms, 24 k-points): 96 s on 16 vCPUs (AMD EPYC).", "phonopy, phonon spectrum and thermal properties from given force constants (24 atoms): 5 s on 4 vCPUs (AMD EPYC).", "phonopy, phonon density of states from given force constants (24 atoms): 2 s on 4 vCPUs (AMD EPYC).", "phonopy, phonon dispersion from given force constants (24 atoms): 3 s on 4 vCPUs (AMD EPYC).", "Together these used 12 vCPU-hours."]}}